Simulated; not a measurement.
{"fragment": "SiBrI2", "formula": "SiBrI2", "face": "tetragonal MoSi₂(112)", "about": "Part of a network of reactions for the thermal atomic layer deposition of MoSi2 on itself. The slab was cut from the crystal at rev-vdW-DF2's lattice (a = 3.215, c = 7.867 Å), and is 8.3 Å thick, with its lowest 57% of atoms held and Si outermost. In rev-vdW-DF2 it had the lowest surface energy of 19 endings of 9 low-index faces that aren't polar, each in its smallest cell, at chemical potentials midway between those of the film's equilibria with its two neighbouring solids. In rev-vdW-DF2's tests of this slab with Cl, CO and an adatom, a finer k-mesh than the energies' moved an energy of adsorption by up to 0.02 eV (1.8%), a wider cell (where the site was the same) by 0.03 eV (2.3%), and more held layers by 0.09 eV (7.4%), where the percentages are of those energies' mean size. Its outer atoms shift off their symmetric places, in patterns that lie within 0.02 eV a cell of one another. The film is taken to be this form of the crystal, though it may grow in another, or be amorphous.", "method": "Plane-wave PAW DFT. rev-vdW-DF2 made the structures and vibrations, from starts that learned potentials proposed, and r²SCAN+rVV10, optB88-vdW and RPBE are single points on those structures. optB88-vdW is close kin to rev-vdW-DF2, so their agreement shows little, and RPBE has no dispersion, so it binds large fragments too weakly. A star marks what is adsorbed. Each fragment is alone in its cell on a clean face, where a film that grows is crowded and rough. Energies are electronic, with no zero-point energy unless they say so. The slab is Mo24Si60, with its lowest 48 atoms held, in a cell of 1.24 nm² by 25 Å, with a dipole correction. Its k-mesh is 2×2 shifted for structures and 3×3 for energies, which are extrapolated from a Gaussian smearing of 0.2 eV. Each energy had a search for lower electronic states. rev-vdW-DF2's also tested for a magnet, and the other methods have spin only where it found one. Free molecules and solids were relaxed in rev-vdW-DF2 too, in cells and meshes of their own, and each method has one cutoff for them and the slab. Atoms count as bonded within 1.22 times the sum of their covalent radii plus 0.1 Å, and hollows of different stacking aren't told apart. Wavenumbers are with the slab held still, so by the reduced mass the stretch of a bond to one of its atoms is too low, by up to about half where that atom is much the lighter.", "search": "The learned potential PET-MAD relaxed 112 starts, which were made by docking it at random sites. It then tried 64 changes to the lowest. Another learned potential relaxed 144 more starts. DFT relaxed 5 of the proposed structures.", "known_errors": ["Against 9 binding energies of H, O and small molecules on Ru, Rh and Ir, derived from measurements, the mean absolute error was 0.33 eV (29% of the mean size) in rev-vdW-DF2, 0.49 (43%) in r²SCAN+rVV10, 0.33 (29%) in optB88-vdW and 0.29 (25%) in RPBE. In rev-vdW-DF2, all of them were too strong. RPBE's error is mostly that of NH₃ and two alkanes, which it binds too weakly or not at all. In rev-vdW-DF2, 7 differences between them of over 0.2 eV (0.61 on average) were 25% off, and 100% had the right sign. So rev-vdW-DF2 missed our pass mark (0.2 eV and 25%, with differences under 50% off and 85% right in sign). Trends between faces are barely tested. No measured case had a halogen, a precursor or a large ligand, or was on Mo or a compound.", "A random 75 early fragments were searched again, about three times as hard and from another seed. In rev-vdW-DF2 that found a state over 0.1 eV lower (3% of a mean formation energy) in 6 of them, by at most 0.8 eV. The larger ones among them had had about 50 to 65 starts on PET-MAD, where later ones have 112."], "first_starts_that_became_something_else_on_PET-MAD": {"SiBrI* + I*": 24, "SiI2* + Br*": 7, "SiI* + Br* + I*": 5, "Br* + 2 I* + Si*": 4, "others": 1}, "formation_energy_eV": {"reaction": "HBr(g) + SiH4(g) + 2 HI(g) → SiBrI2* + 3.5 H2(g)", "rev-vdW-DF2": -3.58, "r²SCAN+rVV10": -3.72, "optB88-vdW": -3.73, "RPBE": -2.46, "range": "1.27 eV, 38% of their mean size (0.15 eV without RPBE)", "signs": "agree"}, "in_rev-vdW-DF2": {"bonded": "Si to 1 Si", "bonds_to_the_slab_Å": {"Si2–Si(s)": [2.35]}, "own_bonds_Å": {"Br1–Si2": 2.25, "Si2–I3": 2.49, "Si2–I4": 2.49}, "bader_charge_e": -0.28, "bader_charges_e": {"Br1": -0.64, "Si2": 1.24, "I3": -0.44, "I4": -0.44}, "work_function_eV": {"clean": 4.58, "with_it": 4.92}, "largest_move_of_a_slab_atom_Å": 0.08, "wavenumbers_cm-1": "9 15 16 45 47 57 84 85 144 355 361 417", "poses_and_their_eV_above_it_on_the_structures_mesh": [["Si to 1 Si", 0.0], ["Si to 1 Si", 0.02], ["Si to 1 Si; I to 1 Si (×2)", 0.22]], "structure_Å": "Br1 0.00 0.00 3.48; Si2 1.14 1.62 2.42; I3 0.22 3.83 3.09; I4 3.52 1.47 3.12; Si(s) 1.09 1.47 0.07"}, "run_times": ["a search for a fragment's poses with the learned potential PET-MAD (88 atoms): 426 s on 16 vCPUs (AMD EPYC).", "relaxations with a learned potential, and not DFT (88 atoms): 15 s on one shared H100.", "rev-vdW-DF2 relaxation of a slab, 6 runs (84 to 88 atoms): 23 to 156 s each on 16 vCPUs (AMD EPYC, Intel Xeon).", "rev-vdW-DF2 single point on a slab, with a search for lower electronic states, 3 runs (84 to 88 atoms): 16 to 372 s each on 16 vCPUs (AMD EPYC, Intel Xeon).", "r²SCAN+rVV10 single point on a slab, with a search for lower electronic states, 2 runs (84 to 88 atoms): 92 to 445 s each on 16 vCPUs (AMD EPYC, Intel Xeon).", "optB88-vdW single point on a slab, with a search for lower electronic states, 2 runs (84 to 88 atoms): 29 to 34 s each on 16 vCPUs (AMD EPYC).", "RPBE single point on a slab, with a search for lower electronic states, 2 runs (84 to 88 atoms): 41 to 61 s each on 16 vCPUs (AMD EPYC, Intel Xeon).", "rev-vdW-DF2 force constants of an adsorbate by finite differences in the DFT code (88 atoms): 670 s on 16 vCPUs (Intel Xeon)."]}